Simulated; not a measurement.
{"formula": "Hf2Co5AlB2", "space_group": "P4/mbm", "property": "a calculation that gave no result", "of": {"calculation": "magnetocrystalline anisotropy", "settings": {"functional": "r2SCAN", "self-consistent": false}}, "method": {"name": "magnetocrystalline anisotropy, for the crystal as relaxed in r²SCAN", "program": "dft"}, "notes": ["The remaining notes are on the crystal's structure and ground state.", "r²SCAN can give a metal moments that are too large, or that the real one lacks, and can choose the wrong order."], "structure": {"cell": {"a": 8.674, "c": 3.002}, "sites": [["Hf", "4g", 0.1771, 0.6771, 0], ["Co", "2c", 0, 0.5, 0.5], ["Co", "8j", 0.0681, 0.2233, 0.5], ["Al", "2a", 0, 0, 0], ["B", "4g", 0.3816, 0.8816, 0]], "relaxed_in": "r²SCAN", "starting_structure": "a calculated one from the Alexandria database"}, "ground_state": {"method": "r²SCAN", "program": "dft", "energy_above_hull_meV_per_atom": 0, "magnetic_order": "ferromagnetic"}, "notes_on_the_results": {"notes": ["The anisotropy is not settled, since the spins' response to spin–orbit coupling comes out unstable. An unstable response may be the method's fault, or the calculated collinear order may be no minimum."]}, "run_times": {"this_calculation": ["r²SCAN single point with force-theorem magnetic anisotropy, stopped by an error, 3 runs (20 atoms, 162 k-points, spin-polarised): 65 s to 4.3 min each on 16 vCPUs, summing to 7.1 min."]}}